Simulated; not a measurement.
{"formula": "BaMn2P2", "space_group": "I4/mmm", "property": "relaxed structure and ground state", "method": {"name": "optB86b-vdW", "program": "VASP 6.6.1", "in_general": "The crystal is relaxed with density functional theory in VASP, a plane-wave PAW code, using optB86b-vdW, a nonlocal van der Waals functional, with spin. DFT starts from a learned potential's guess (PET-MAD or PET-OMat) where that lies near the starting structure, and from the starting structure too where the guess goes far. A few collinear magnetic orders are tried wherever a moment survives, and the relaxation keeps the starting symmetry unless such an order lowers it. All this is at 0 K, for perfectly ordered crystals, without zero-point energy, spin–orbit coupling or a Hubbard U. VASP gives the energies, forces and stresses, and our own optimiser moves the atoms and the cell, with the stress corrected for the finite cutoff.", "caveats": ["This functional's exchange is a GGA's, which makes a magnetic insulator's gap far too narrow, or closes it. In our test rev-vdW-DF2 gave NiCl₂ 1.0 eV, where HSE06 gave 4.2."]}, "notes": ["This functional's exchange is a GGA's, which makes a magnetic insulator's gap far too narrow, or closes it. In our test rev-vdW-DF2 gave NiCl₂ 1.0 eV, where HSE06 gave 4.2."], "values": {"volume_Å3_per_atom": 18.13, "density_g_per_cm3": 5.66, "formation_energy_eV_per_atom": -0.835, "band_gap_eV": 0.0, "magnetic_order": "ferromagnetic", "net_spin_moment_μB_per_formula_unit": 2.87, "largest_atomic_spin_moment_μB": 1.46}, "structure": {"cell": {"a": 3.772, "c": 12.738}, "sites": [["Ba", "2a", 0, 0, 0], ["Mn", "4d", 0, 0.5, 0.25], ["P", "4e", 0, 0, 0.349]], "relaxed_in": "optB86b-vdW", "starting_structure": "a measured one from the Crystallography Open Database", "before_relaxation": {"space_group": "I4/mmm", "cell": {"a": 4.037, "c": 13.061}, "sites": [["Ba", "2a", 0, 0, 0], ["Mn", "4d", 0, 0.5, 0.25], ["P", "4e", 0, 0, 0.357]]}}, "measured": ["The calculation began from the structure of COD 7221162 (Zeitschrift fuer Naturforschung, Teil B. Anorganische Chemie, Organische Chemie (33,1978-41,1986) 35 141 1980)."], "notes_on_the_results": {"notes": ["Relaxed BaMn₂P₂: space group I4/mmm, 5 atoms in the primitive cell, 18.13 Å³ per atom, 5.66 g/cm³", "Neighbours: Ba has 8 P at 3.29 Å [BaP₈ cube]. Mn has 4 P at 2.27 Å and 4 Mn at 2.67 Å [MnP₄ tetrahedron]. P has 4 Mn at 2.27 Å and 4 Ba at 3.29 Å. The shortest Ba–Mn distance is 3.70 Å and Ba–Ba 3.77 Å.", "Formation energy: −0.835 eV per atom, from bcc Ba (space group Im-3m), antiferromagnetic γ-Mn (space group I4/mmm, not its usual form) and black P (space group Cmce; measured enthalpies usually start from red P or else from white P, which lies higher).", "Magnetism: ferromagnetic, with a net moment of 2.87 μB per formula unit (μ₀M = 0.369 T). The moments within atomic spheres, whose radii are about 0.4 of each atom's shortest bond and so grow with it, are Ba −0.04, Mn 1.46, P −0.06 μB.", "This is the lowest state found from 15 collinear starts. On the structure relaxed from parallel spins, rougher runs with fewer k-points give the states these energies in meV per Mn, by the share of Mn–Mn pairs that are opposed: parallel, 0; none at 2.67 Å and all at 6.37 Å, +12.5; 1/4 at 2.67 Å and none at 6.37 Å, +40; half at 2.67 Å and half at 6.37 Å, +40; all at 2.67 Å and all at 6.37 Å (2.1 μB on Mn), +78. With the full k-points, and relaxed only where that promised a gain, the best other state lies 11.3 meV per Mn higher. The list leaves out further states, from +46 up.", "Band gap (optB86b-vdW): none, so it is a metal. The density of states at the Fermi level, averaged over about 0.1 eV, is 0.54 per eV per atom. Its spin polarisation is 35%, in favour of the minority spin."]}, "run_times": {"this_calculation": ["The learned potential PET-OMat, first guess at the structure, which DFT may not use (5 atoms): 7 s on 4 vCPUs (AMD EPYC).", "VASP, optB86b-vdW single point, 21 runs: from 20 s (5 atoms, 243 k-points, light settings) to 3.1 min (10 atoms, 144 k-points, spin-polarised, light settings) on 16 vCPUs, summing to 29 min.", "VASP, optB86b-vdW single point (20 atoms, 108 k-points, spin-polarised, light settings): 5.3 min on 32 vCPUs (AMD EPYC).", "The learned potential PET-OMat, finite-difference Hessian to precondition DFT's relaxation, 4 runs: from 9 s to 10 s (both of those: 10 atoms) on 4 vCPUs (AMD EPYC), summing to 39 s.", "VASP, optB86b-vdW relaxation, 4 runs (spin-polarised): from 2.1 min (5 atoms, 243 k-points, 3 steps) to 11 min (10 atoms, 120 k-points, 4 steps) on 16 vCPUs, summing to 23 min.", "VASP, optB86b-vdW single point with band energies (5 atoms, 512 k-points, bands at 128 k-points, spin-polarised): 1.9 min on 16 vCPUs (AMD EPYC).", "Together these used 17 vCPU-hours."]}}